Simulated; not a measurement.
{"formula": "Cd3ZnS4", "space_group": "P-43m", "property": "point defect", "of": {"defect": "Zn vacancy"}, "method": {"name": "HSE06 supercell at one k-point, with the atoms held where r²SCAN left them after a search in PBEsol, and corrected for its size", "program": "VASP 6.6.1, with our DFT code for the band gap and the permittivities, and pydefect 0.10.1 for the correction", "known_error": "This sort of defect wasn't checked systematically, but donors' levels deeper than 0.1 eV were 0.3 eV from measured ones on average, and anion vacancies' 0.5 eV; it binds localised holes less deeply than our study in r²SCAN, by up to 2 eV in the widest gaps."}, "notes": ["Only the nearest neighbours are listed, so longer bonds may be left out.", "The remaining notes are on the crystal's structure and ground state.", "The gap in r²SCAN is typically 20 to 30% too narrow, by our tests."], "caution": "Some of these results are doubtful; see the notes after them.", "structure": {"cell": {"a": 5.753}, "sites": [["Cd", "3c", 0, 0.5, 0.5], ["Zn", "1a", 0, 0, 0], ["S", "4e", 0.2365, 0.2365, 0.2365]], "relaxed_in": "r²SCAN", "starting_structure": "a calculated one from the Materials Project"}, "values": {"host_band_gap_eV": 2.33, "stable_charges": [4, 2, 0, -2], "further_charges_may_be_stable": true, "transition_levels": [{"charges": "+4/+2", "above_valence_band_eV": 0.19, "below_conduction_band_eV": 2.15}, {"charges": "+2/0", "above_valence_band_eV": 0.86, "below_conduction_band_eV": 1.47}, {"charges": "0/-2", "above_valence_band_eV": 1.03, "below_conduction_band_eV": 1.3}]}, "ground_state": {"method": "r²SCAN", "program": "our DFT code", "energy_above_hull_meV_per_atom": 13, "magnetic_order": "none"}, "notes_on_the_results": {"notes": ["Charges from +4 to −2 were calculated, in a supercell of 48 atoms whose images lie 10.0 Å apart. There, at one mean-value k-point, away from Γ, VASP relaxed 39 defect structures with PBEsol, and then, with r²SCAN, the best at each charge that the defect held. A relaxation stops, often at its first step in the second functional, once it is predicted to gain under 4 meV more in the first or 8 meV in the second, and that gain is counted. One that runs out of steps may have up to 50 meV left. The size correction (after Kumagai and Oba) uses a static permittivity of 9.1.", "VASP then ran HSE06 on seven of the defect's structures and on the perfect cell, with the atoms held. Those are the states that were stable in r²SCAN or might become so, and the hybrid hasn't tested any other charge. The valence-band top is the perfect cell's highest level, moved by r²SCAN's step from its k-point to the true top, and the gap of 2.3 eV is HSE06's by our DFT code.", "As the Fermi level rises through the gap, the defect's charge goes from +4 to +2, then 0, then −2. (+4/+2) lies 0.19 eV above the valence-band top and 2.15 eV below the conduction-band bottom. It takes more than one electron at once (negative U), and there the charge +3 lies 0.24 eV higher. (+2/0) lies 0.86 eV above the valence-band top and 1.47 eV below the conduction-band bottom. It takes more than one electron at once, and there the charge +1 lies at most 0.86 eV higher (which is what a free hole adds to the charge of 0), so the size of any negative U isn't known. (0/−2) lies 1.03 eV above the valence-band top and 1.30 eV below the conduction-band bottom. It takes more than one electron at once (negative U), and there the charge −1 lies 0.19 eV higher.", "Counting from the valence-band top, the study from r²SCAN's energies, in the same gap, has (+4/+2) at 0.08 eV; (+2/−1) unsettled at 0.72 eV; (−1/−2) at 1.16 eV. That study's energy at a charge of −1 isn't plain r²SCAN's, whose self-interaction tends to spread a carrier. The trapped hole's energy is taken from its orbital, as calculated in the same structure without that carrier.", "At a charge of −2, its 4 nearest S (at first 2.36 Å away) move by under 0.05 Å on average. At a charge of 0, its 4 nearest S (at first 2.36 Å away) move by up to 0.5 Å inwards, and two S have formed a bond of 2.10 Å. At a charge of +2, one S atom nearby moves 2.2 Å, into the empty site, and then has 2 S at 2.10 Å. At a charge of +4, one S atom nearby moves 2.1 Å, into the empty site, and then has 2 S at 1.98 to 2.12 Å, while one other S atom moves 2.0 Å towards the site, and 4 atoms have between them formed 3 S–S bonds of 1.98 to 2.12 Å.", "With self-interaction taken out, the study in r²SCAN traps a hole 1.16 eV from the valence-band top, at a charge of −1. Methods can differ by half an eV or more on such a carrier, even on one structure.", "At a charge of 0 or above, the vacancy's holes can bond the anions around it in many ways. So further starting structures brought those anions together, or moved one towards the empty site. The most promising new structures, if any, were also relaxed in r²SCAN, and count where it finds them clearly lower. A still lower one isn't ruled out. That near the valence-band top, and at so high a charge, (+4/+2) may not lie in the gap at all, given the error of the correction for the cell's size."]}, "run_times": {"this_property": ["Our DFT code, r²SCAN single point (8 atoms, 54 k-points): 11 s on 4 vCPUs (Intel Xeon).", "Our DFT code, HSE06 single point (8 atoms, 54 k-points): 15 s on 16 vCPUs (AMD EPYC).", "Our DFT code, r²SCAN single point with band energies (8 atoms, 5×5×5 k-mesh, bands at 4 k-points): 6 s on 4 vCPUs (AMD EPYC).", "Our DFT code, r²SCAN DFPT Γ-point phonons, permittivity and Born charges with their ground state (8 atoms, 5×5×5 k-mesh, further k-points of its own for the field's response): 21 s on 16 vCPUs (AMD EPYC).", "pydefect, finite-size charge corrections, 54 runs: 2 to 4 s each on 4 vCPUs, summing to 2.0 min.", "Its runs, timed or not, include those on the perfect crystal, and the semilocal search for the defect's structures."]}}